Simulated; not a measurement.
{"formula": "SrCaAl2", "space_group": "Amm2", "property": "plasma frequency and Fermi velocity", "method": {"name": "r²SCAN", "program": "The DFT code and BoltzTraP2 26.3.1", "known_error": "In our tests on 28 metals, its plasma frequencies missed the measured ones by 13% in the median and were mostly too high, most of all in the magnets Fe and FeSn, at 1.7 and 2.6 times the measured."}, "notes": ["BoltzTraP2 interpolated the bands from 696 irreducible k-points. The sums over the Fermi surface are at 300 K, without spin–orbit coupling. The plasma frequency is Drude's, unscreened. All electrons are taken to have one mean free path λ, which isn't calculated. Correlations that make electrons heavier are left out."], "structure": {"cell": {"a": 4.482, "b": 4.708, "c": 11.891}, "sites": [["Sr", "2a", 0, 0, 0], ["Ca", "2b", 0.5, 0, 0.284], ["Al", "2a", 0, 0, 0.7083], ["Al", "2b", 0.5, 0, 0.591]], "relaxed_in": "r²SCAN", "starting_structure": "a calculated one from the Alexandria database"}, "values": {"plasma_frequency_eV": 3.32, "rms_fermi_velocity_1e5_m_per_s": 4.55, "resistivity_times_mean_free_path_1e-16_ohm_m2": 21.4, "lowest_plasma_frequency_eV": 2.64, "highest_plasma_frequency_eV": 3.63, "resistivity_times_mean_free_path_along_best_axis_1e-16_ohm_m2": 17.7, "resistivity_times_mean_free_path_along_worst_axis_1e-16_ohm_m2": 30.9}, "ground_state": {"method": "r²SCAN", "program": "dft", "energy_above_hull_meV_per_atom": 54, "magnetic_order": "none"}, "notes_on_the_results": {"notes": ["The plasma frequency is 3.63 eV along b, 3.61 along a and 2.64 along c, with a root mean square of 3.32. On their own k-mesh, these sums have 0.64 states per eV and atom at the Fermi level.", "The resistivity times λ is 17.7 × 10⁻¹⁶ Ω m² along a, 19.5 along b and 30.9 along c, with a harmonic mean of 21.4."]}, "run_times": {"this_property": ["r²SCAN single point with band energies, 4 runs (4 atoms, 420 k-points): from 13 s (bands at 106 k-points) to 20 s (bands at 320 k-points) on 4 vCPUs (AMD EPYC), summing to 67 s.", "r²SCAN single point with band energies (4 atoms, 420 k-points, bands at 696 k-points): 10 s on 16 vCPUs (AMD EPYC).", "BoltzTraP2, band interpolation and Boltzmann transport, 3 runs (4 atoms, 5 bands): from 4 s (106 irreducible k-points) to 5 s (696 irreducible k-points) on 4 vCPUs (AMD EPYC), summing to 13 s.", "Together these used 8.0 vCPU-minutes."]}}